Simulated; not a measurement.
{"material": "amorphous As₁₈Ge₁₆P₇Se₅₉", "nominal_atomic_percent": {"As": 18.0, "Ge": 16.0, "P": 7.0, "Se": 59.0}, "how_its_cells_were_made": "A learned potential (a NEP) cooled 6 melts of about 100 atoms (starting temperature 1200 K) at 0.7 K/ps, under 0.3 GPa, and another, PET-MAD, annealed them. VASP, in r²SCAN+rVV10 without spin, then relaxed each glass's atoms and volume at 0 K. The melts were cooled under a load, which was chosen to bring six trial glasses near their measured densities. So fast a quench leaves more disorder than a real glass has, and the composition may really crystallise or unmix.", "cell": "Number 5 of 6. One cell's values scatter about the glass's.", "atoms_in_the_cell": {"As": 17, "Ge": 16, "P": 7, "Se": 58}, "structure": {"method": "A learned potential's quench, last relaxed in r²SCAN+rVV10 by our DFT code.", "cubic_cell_side_angstrom": 14.455, "positions_angstrom": {"As": [[10.29, 6.72, 0.02], [6.77, 7.33, 14.07], [12.71, 13.71, 10.84], [5.26, 14.12, 14.19], [8.75, 13.57, 13.05], [11.99, 12.94, 5.48], [7.16, 9.01, 3.18], [10.32, 12.31, 8.42], [11.92, 7.31, 1.89], [5.74, 1.23, 2.78], [1.34, 3.71, 11.89], [1.2, 8.03, 1.8], [4.41, 9.76, 0.8], [10.18, 6.36, 10.48], [0.24, 9.12, 10.98], [12.45, 10.54, 2.66], [4.64, 8.7, 3.01]], "Ge": [[9.24, 5.55, 3.54], [2.71, 0.24, 2.06], [1.37, 0.7, 9.84], [6.55, 3.82, 4.91], [13.11, 6.59, 9.12], [5.75, 11.37, 5.22], [0.99, 7.43, 6.05], [11.89, 12.33, 13.73], [13.71, 5.29, 0.06], [9.53, 2.0, 5.56], [7.15, 11.6, 8.42], [4.04, 13.17, 7.88], [1.95, 9.98, 8.48], [10.15, 2.13, 2.29], [6.88, 6.7, 10.6], [13.16, 1.31, 7.24]], "P": [[13.83, 8.65, 3.23], [14.05, 1.56, 2.23], [4.79, 3.75, 10.95], [6.97, 14.33, 1.28], [0.04, 0.67, 4.26], [3.68, 5.28, 6.22], [4.84, 4.88, 8.99]], "Se": [[6.28, 9.91, 7.02], [12.05, 0.51, 2.3], [1.99, 5.69, 4.75], [0.58, 3.39, 14.17], [10.5, 7.53, 3.78], [14.01, 2.18, 9.31], [3.94, 2.15, 1.39], [7.5, 8.48, 12.03], [5.33, 12.46, 9.73], [4.76, 7.06, 9.7], [4.16, 12.87, 1.55], [2.74, 4.5, 8.23], [14.05, 9.88, 8.76], [12.07, 11.48, 11.52], [2.03, 10.12, 0.95], [9.1, 0.42, 3.9], [11.66, 4.74, 9.45], [3.77, 10.49, 4.31], [5.42, 13.63, 5.95], [13.68, 12.15, 3.9], [7.54, 2.61, 6.68], [14.14, 2.57, 5.46], [8.94, 10.81, 9.74], [2.31, 0.28, 4.4], [7.65, 9.26, 0.8], [2.81, 8.06, 7.41], [6.98, 3.25, 2.66], [9.76, 12.15, 0.26], [13.02, 5.21, 2.32], [13.36, 10.9, 0.45], [0.68, 14.45, 0.94], [6.74, 4.58, 11.77], [0.57, 13.04, 10.52], [11.17, 10.92, 6.56], [8.43, 6.52, 8.83], [3.09, 0.88, 8.19], [2.28, 11.84, 7.07], [2.56, 9.91, 10.75], [13.63, 13.46, 7.19], [6.62, 12.41, 13.1], [11.7, 5.22, 13.23], [4.25, 3.33, 5.21], [8.32, 1.14, 14.37], [2.22, 1.49, 11.91], [7.45, 11.37, 3.58], [8.37, 13.32, 7.37], [0.55, 9.51, 4.97], [13.53, 6.24, 6.82], [10.78, 1.47, 7.54], [8.87, 5.19, 1.2], [0.17, 7.45, 14.13], [4.37, 7.63, 14.17], [12.47, 0.1, 13.14], [0.57, 6.74, 10.5], [10.7, 3.81, 4.47], [11.53, 8.24, 9.75], [3.4, 4.88, 12.35], [7.31, 6.07, 4.87]]}}, "density": {"method": "The volume that VASP's r²SCAN+rVV10 gave after the learned potential's quench.", "known_error": "It was about 4% under the measured density in 32 chalcogenide glasses and films.", "g_per_cm3": 3.98}, "thermal_conductivity": {"method": "Calculated by the harmonic theory of Allen and Feldman, in r²SCAN+rVV10 without spin, by our plane-wave PAW DFT code. That relaxed the cell's atoms again at its volume, to 0.003 eV/Å, and found its force constants by perturbation theory, at 300 eV and Γ. They were interpolated to 4×4×4 wavevectors, with the long-ranged forces of the Born charges. A mode's diffusivity sums its couplings to the others by the heat flux, and we gave that sum's delta function a Gaussian's standard deviation of 0.43 meV, which is four spacings of the lower half of the modes. The modes have Bose–Einstein statistics, and the structure is frozen at every temperature. Anharmonicity, the long free paths of sound waves, any electrons' heat and a film's interfaces are left out.", "known_error": "It usually reads low, and it failed its check on changes. For about 35 chalcogenide glasses and films at room temperature, it gave a median of about 0.75 of the measured value, and 0.6 to 1.15 for eight in ten. Most bulk selenides read about 0.7, as did Ge₂Sb₂Te₅, the best-measured film, while one laboratory's films and two Te-rich glasses mostly read high. It followed the changes among bulk Ge–Ga–Se glasses, but among like tellurides it did worse than assuming none. Other temperatures are unchecked, and many such glasses soften or crystallise below 600 K.", "at_300_k_w_per_m_k": 0.148, "along_x_y_and_z_at_300_k_w_per_m_k": [0.208, 0.107, 0.129], "by_temperature_w_per_m_k": {"100 K": 0.132, "150 K": 0.141, "200 K": 0.145, "250 K": 0.147, "300 K": 0.148, "400 K": 0.149, "500 K": 0.15, "600 K": 0.15}}, "dielectric_response": {"method": "Perturbation theory in r²SCAN+rVV10 by our DFT code, on one shifted k-point, with the ions' part from the harmonic modes at Γ. One soft mode can dominate that part in a cell.", "known_error": "These weren't checked against measurements, and defect levels in a quenched cell's gap can inflate them. In 99 chalcogenide cells the electronic constant was a median 6% above that of a method in VASP, and the static one 9%.", "electronic_dielectric_constant": 6.57, "static_dielectric_constant": 8.76, "mean_born_charges_e": {"As": 1.3, "Ge": 2.47, "P": 0.8, "Se": -1.16}}, "run_times": ["r²SCAN+rVV10 relaxation, perturbation theory with a field and Allen–Feldman sums in our DFT code (98 atoms): 952 s on 16 vCPUs (AMD EPYC)."]}